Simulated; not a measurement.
{"formula": "Y3Bi2S", "space_group": "P-3m1", "property": "plasma frequency and Fermi velocity", "method": {"name": "r²SCAN+rVV10", "program": "The DFT code and BoltzTraP2 26.3.1", "known_error": "In our tests on 28 metals, its plasma frequencies missed the measured ones by 13% in the median and were mostly too high, most of all in the magnets Fe and FeSn, at 1.7 and 2.6 times the measured."}, "notes": ["BoltzTraP2 interpolated the bands from 1103 irreducible k-points. The sums over the Fermi surface are at 300 K, without spin–orbit coupling. The plasma frequency is Drude's, unscreened. All electrons are taken to have one mean free path λ, which isn't calculated. Correlations that make electrons heavier are left out."], "structure": {"cell": {"a": 4.258, "c": 10.495}, "sites": [["Y", "1a", 0, 0, 0], ["Y", "2d", "1/3", "2/3", 0.359], ["Bi", "2d", "1/3", "2/3", 0.8207], ["S", "1b", 0, 0, 0.5]], "relaxed_in": "r²SCAN+rVV10", "starting_structure": "a calculated one from the Open Quantum Materials Database"}, "values": {"plasma_frequency_eV": 3.12, "rms_fermi_velocity_1e5_m_per_s": 5.79, "resistivity_times_mean_free_path_1e-16_ohm_m2": 29.9, "lowest_plasma_frequency_eV": 2.24, "highest_plasma_frequency_eV": 3.48, "resistivity_times_mean_free_path_along_best_axis_1e-16_ohm_m2": 24.4, "resistivity_times_mean_free_path_along_worst_axis_1e-16_ohm_m2": 54.7}, "ground_state": {"method": "r²SCAN+rVV10", "program": "dft", "energy_above_hull_meV_per_atom": 68, "magnetic_order": "none"}, "notes_on_the_results": {"notes": ["The plasma frequency is 3.48 eV in the ab plane and 2.24 along c, with a root mean square of 3.12. On their own k-mesh, these sums have 0.30 states per eV and atom at the Fermi level.", "The resistivity times λ is 24.4 × 10⁻¹⁶ Ω m² in the ab plane and 54.7 along c, with a harmonic mean of 29.9."]}, "run_times": {"this_property": ["r²SCAN+rVV10 single point with band energies (6 atoms, 243 k-points, bands at 68 k-points): 11 s on 4 vCPUs (AMD EPYC).", "r²SCAN+rVV10 single point with band energies, 6 runs (6 atoms, 243 k-points): from 8 s (bands at 168 k-points) to 14 s (bands at 1,103 k-points) on 16 vCPUs (AMD EPYC), summing to 54 s.", "BoltzTraP2, band interpolation and Boltzmann transport, 4 runs (6 atoms, 4 bands): from 3 s (68 irreducible k-points) to 10 s (1,103 irreducible k-points) on 4 vCPUs (Intel Xeon), summing to 20 s.", "Together these used 16 vCPU-minutes."]}}